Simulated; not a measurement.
{"formula": "Na2ZnSi3O8", "space_group": "P2_1", "property": "second-order optical susceptibility", "method": {"name": "r²SCAN perturbation theory to third order, for the electrons at low frequency with the ions held", "program": "The DFT code, with our own scripts for the figures over directions", "known_error": "In our tests on 17 crystals with gaps over 1.5 eV in r²SCAN, a main entry was typically 15% from the one measured with infrared light and at worst 3 times it, in NaNO₂, and small entries were far rougher."}, "notes": ["The response has local fields but no excitons, and keeps r²SCAN's own gap, which is about 4.7 eV on its k-mesh, though a mesh can miss the band edges.", "d is half of χ⁽²⁾, in Voigt's notation with x along a, y along b and z normal to both. Symmetry, and Kleinman's at low frequency, gives the entries that aren't listed, and all change sign in the inverted crystal.", "A powder's d is Kurtz and Perry's root mean square over orientations, which ignores phase matching. The largest d is a size, without its sign.", "Miller's ratio is the powder's d over the cube of the mean linear susceptibility.", "r²SCAN can make the gap of an oxide of Zn far too narrow and the electrons' response too large, as in our tests it made ZnO's d₃₃ three times what Zu et al. (arXiv:2304.14532) measured.", "The remaining notes are on the crystal's structure and ground state.", "The gap in r²SCAN is typically 20 to 30% too narrow, by our tests."], "structure": {"cell": {"a": 6.39, "b": 8.585, "c": 6.645, "beta": 103.78}, "sites": [["Na", "2a", 0.0895, 0, 0.4703], ["Na", "2a", 0.3309, 0.4392, 0.2181], ["Zn", "2a", 0.4662, 0.6284, 0.6056], ["Si", "2a", 0.0898, 0.1351, 0.9877], ["Si", "2a", 0.2528, 0.8174, 0.8956], ["Si", "2a", 0.3512, 0.3004, 0.7329], ["O", "2a", 0.0788, 0.9603, 0.8857], ["O", "2a", 0.1311, 0.2592, 0.8143], ["O", "2a", 0.1579, 0.6646, 0.9921], ["O", "2a", 0.2499, 0.1509, 0.2082], ["O", "2a", 0.2852, 0.7932, 0.6677], ["O", "2a", 0.2918, 0.4407, 0.5695], ["O", "2a", 0.4348, 0.1433, 0.6493], ["O", "2a", 0.4785, 0.8652, 0.0553]], "relaxed_in": "r²SCAN", "starting_structure": "a measured one from the Crystallography Open Database"}, "values": {"powder_d_pm_per_V": 0.13, "largest_d_with_pump_and_harmonic_polarised_alike_pm_per_V": 0.22, "light_polarised_for_that_d": "at θ = 46° from z and φ = 52° from x", "d_pm_per_V": {"d23": 0.15, "d16": 0.08, "d14": 0.07, "d22": -0.01}, "refractive_indices_for_light_polarised": {"at θ = 38° from z and φ = 0° from x": 1.561, "along b": 1.577, "at θ = 52° from z and φ = 180° from x": 1.585}, "miller_ratio_pm_per_V": 0.04}, "ground_state": {"method": "r²SCAN", "program": "dft", "energy_above_hull_meV_per_atom": 0, "magnetic_order": "none"}, "run_times": {"this_property": ["r²SCAN DFPT Raman tensors and χ⁽²⁾ with their ground state (28 atoms, 18 k-points, 48-point k-mesh for the density and further k-points of its own for the field's response): 2.9 min on 16 vCPUs (Intel Xeon)."]}}